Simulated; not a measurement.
{"formula": "PdIBr4", "space_group": "P-1", "property": "magnetic ground state among collinear orders", "method": {"name": "r²SCAN+rVV10", "program": "dft", "known_error": "On insulators without a U in our tests, it told rightly whether a magnet has a net moment or is an antiferromagnet in 124 of 135, missed measured ordered moments by 0.4 μB on average, and gave an order to 9 of 22 that really have none. Its competing phases and elements may have used any of our builds. Put on one zero, their energies agreed within 0.13 meV per atom in nine of ten, but about one magnetic run in fifty ended in another state."}, "notes": ["The moments are spins alone, and a site's is that within a sphere whose radius is about 0.4 of its atom's shortest bond.", "A label such as Br2 counts that element's sites, in the structure's order.", "The values with spin–orbit coupling rest on a further run, with no atom moved and the spins started along c. All the others leave it out.", "Without a U, the gap in r²SCAN+rVV10 of a compound with moments on an open d shell can be several times too narrow."], "caution": "Some of these results are doubtful; see the notes after them.", "structure": {"cell": {"a": 6.594, "b": 7.207, "c": 9.022, "alpha": 70.22, "beta": 79.82, "gamma": 82.84}, "sites": [["Pd", "2i", 0.2299, 0.4692, 0.1098], ["I", "2i", 0.1981, 0.8912, 0.339], ["Br", "2i", 0.0078, 0.3806, 0.7051], ["Br", "2i", 0.0967, 0.7307, 0.8832], ["Br", "2i", 0.3664, 0.2119, 0.3507], ["Br", "2i", 0.4499, 0.3116, 0.9266]], "relaxed_in": "r²SCAN+rVV10", "starting_structure": "a calculated one from the Alexandria database"}, "values": {"magnetic_order": "antiferromagnetic", "kind_of_order_is_decided_in_this_method": false, "net_moment_μB_per_formula_unit": 0.0, "site_moments_μB": {"Pd": [0.5, -0.5], "Br2": [0.16, -0.16], "Br4": [0.16, -0.16]}, "with_spin_orbit": {"sizes_of_spin_moments_μB": {"Pd": 0.5, "Br": {"from": 0.01, "to": 0.16}}}, "without_it_on_the_same_k_points": {"sizes_of_spin_moments_μB": {"Pd": 0.5, "Br": {"from": 0.01, "to": 0.16}}}, "list_of_orders_from_another_structure_or_filling": [{"order": "the ground state's order (spins opposed in none of the Pd–Pd pairs at 3.79 Å, all at 7.21 Å and half at 8.06 Å)", "energy_meV_per_magnetic_atom": -0.1}, {"order": "parallel spins", "energy_meV_per_magnetic_atom": 0}, {"order": "spins opposed in none of the Pd–Pd pairs at 3.79 Å, none at 7.21 Å and all at 8.06 Å", "energy_meV_per_magnetic_atom": 0.7}, {"order": "spins opposed in 1/4 of the Pd–Pd pairs at 3.79 Å, all at 7.21 Å and 3/4 at 8.06 Å", "energy_meV_per_magnetic_atom": 2.5}, {"order": "spins opposed in all of the Pd–Pd pairs at 3.79 Å, none at 7.21 Å and all at 8.06 Å", "energy_meV_per_magnetic_atom": 9.6}]}, "ground_state": {"method": "r²SCAN+rVV10", "program": "dft", "energy_above_hull_meV_per_atom": 52}, "notes_on_the_results": {"notes": ["By their coarse meshes of k-points, the list's energies can be several meV off.", "The runs in the list of orders had another structure, spin state or filling of the orbitals than the ground state, so their energies don't measure the coupling of its spins.", "The crystal's relaxation began in space group C2/c with 12 atoms in the primitive cell, and didn't keep that symmetry.", "The magnetic order is undecided, since the lowest states are too close to rank with confidence. One of them has a net moment of 1.0 μB per formula unit, and the values are for another. Spins are parallel out to 6.59 Å, and opposed in all of the Pd–Pd pairs at 7.21 Å and in all at 7.29 Å. The spins form (0 1 −1) layers 1.3 to 3.3 Å apart, two up and two down.", "This is the lowest state found from 23 collinear starts. The list's distances and energies, per Pd, are from rougher runs with fewer k-points, on one structure from earlier in the search, far from the final one. With the two compared states relaxed and with the full k-points, this state lies 0.6 meV per Pd below parallel spins. In the rougher runs, an opposed order at +2.5 meV per Pd has a gap in r²SCAN+rVV10 that is 0.16 eV wider than parallel spins'. The list leaves out further states, from +4.8 up.", "Parallel spins gain 20 meV per Pd by a distortion that changes the crystal's symmetry, to which an opposed order led, and the comparison allows for that."]}}